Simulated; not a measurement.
{"formula": "MgAs2", "space_group": "I4_122", "property": "infrared spectrum", "method": {"name": "r²SCAN, from the harmonic vibrations at Γ and the Born charges", "program": "dft", "known_error": "In our tests of r²SCAN on 200 measured infrared and Raman lines of 41 crystals, half of the frequencies were within 1.6% and nine in ten within 7%, soft ones worst, but no intensity was compared with a measurement."}, "notes": ["Only a few kinds of bond are examined in naming a mode's motion, so it may also stretch others.", "The lines are at their harmonic, transverse frequencies. Stability away from Γ wasn't calculated. Intensities are areas, averaged over directions and for a mole of the formula as it's written. A relative one has the largest as 100, and is null where symmetry forbids the line. Brackets give the direction of the field that is absorbed. Only the main shares of the kinetic energy are given.", "The remaining notes are on the crystal's structure and ground state.", "The gap in r²SCAN is typically 20 to 30% too narrow, by our tests."], "caution": "The crystal's structure or ground state is in some doubt; see the notes after the results.", "structure": {"cell": {"a": 7.945, "c": 4.602}, "sites": [["Mg", "4a", 0, 0, 0], ["As", "8f", 0.4432, 0.25, 0.125]], "relaxed_in": "r²SCAN", "starting_structure": "a calculated one from the Alexandria database"}, "values": {"infrared_active_lines": 6, "strongest_line_cm-1": 280, "its_intensity_km_per_mol": 329, "total_intensity_km_per_mol": 714, "highest_polar_longitudinal_frequency_cm-1": 317, "lines": [{"frequency_cm-1": 85, "symmetry": "A2 (∥ c)", "relative_intensity": 6, "raman_active": false, "kinetic_energy": "As 88%"}, {"frequency_cm-1": 105, "symmetry": "E (⊥ c)", "relative_intensity": 14, "raman_active": true, "kinetic_energy": "As 59%, Mg 41%"}, {"frequency_cm-1": 133, "symmetry": "B1", "relative_intensity": null, "raman_active": true, "kinetic_energy": "As 99%"}, {"frequency_cm-1": 184, "symmetry": "B2", "relative_intensity": null, "raman_active": true, "kinetic_energy": "As 100%"}, {"frequency_cm-1": 206, "symmetry": "E (⊥ c)", "relative_intensity": 0, "raman_active": true, "kinetic_energy": "Mg 51%, As 49%"}, {"frequency_cm-1": 214, "symmetry": "A1", "relative_intensity": null, "raman_active": true, "kinetic_energy": "As 100%", "motion": "stretches As–As"}, {"frequency_cm-1": 228, "symmetry": "E (⊥ c)", "relative_intensity": 19, "raman_active": true, "kinetic_energy": "As 68%, Mg 32%", "motion": "stretches As–As"}, {"frequency_cm-1": 247, "symmetry": "B2", "relative_intensity": null, "raman_active": true, "kinetic_energy": "As 100%", "motion": "stretches As–As"}, {"frequency_cm-1": 247, "symmetry": "B1", "relative_intensity": null, "raman_active": true, "kinetic_energy": "Mg 99%"}, {"frequency_cm-1": 280, "symmetry": "E (⊥ c)", "relative_intensity": 100, "raman_active": true, "kinetic_energy": "Mg 62%, As 38%"}, {"frequency_cm-1": 287, "symmetry": "A2 (∥ c)", "relative_intensity": 78, "raman_active": false, "kinetic_energy": "Mg 74%, As 26%"}]}, "ground_state": {"method": "r²SCAN", "program": "dft", "energy_above_hull_meV_per_atom": 46, "magnetic_order": "none"}, "notes_on_the_results": {"notes": ["By symmetry, the optical modes are A1 + 2B1 + 2B2, seen in Raman spectra alone; 2A2, seen in infrared spectra alone; and 4E, seen in both Raman and infrared spectra.", "The Born charges, as means over directions and each element's atoms, are 2.03 for Mg and −1.02 for As. A line's dipole needn't follow from the mean Born charges, since their principal values run from 0.64 to 3.04 for Mg and from −1.54 to −0.67 for As.", "The remaining notes are on the crystal's structure and ground state.", "Only estimates put some other structures of this formula higher, so one may still be lower. They rest on stored DFT results in the DFT code's r²SCAN+rVV10, shifted by a fit to the scale of the DFT code's r²SCAN. Only the shift depends on structures that a learned potential relaxed."]}, "run_times": {"this_property": ["r²SCAN DFPT Γ-point phonons, permittivity and Born charges with their ground state (6 atoms, 160 k-points, 640-point k-mesh for the density and further k-points of its own for the field's response): 35 s on 16 vCPUs (AMD EPYC)."]}}